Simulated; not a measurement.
{"reaction": "NiCl2 → NiCl + Cl", "what": "Loss of Cl from nickel dichloride as a radical, in the gas", "about": "Each species is calculated as one uncharged molecule in vacuum, in its lowest form found, whatever its form in a real solid, liquid or vapour. Molecules are chosen to fill series, and some have never been made.", "series": ["Loss of Cl from MCl2 as a radical, in the gas", "Loss of X from NiX2 as a radical, in the gas"], "method": {"program": "The DFT code, in Gaussian basis sets, with all electrons and scalar relativity (X2C).", "structures": "Shapes, conformers and spins were searched with the learned potential OrbMol-v2. The lowest few of each spin were then relaxed in PBE0-D3(BJ), which also gave the harmonic vibrations. That used x2c-TZVPPall on C and H, and the energies' basis on other atoms.", "energies": "Single points on those structures, each with a search for lower electronic states, in x2c-TZVPPall (quadruple zeta from K on) with added diffuse functions, and with no counterpoise correction. Open shells are unrestricted, and so is a singlet where that lowers it. Each species has the spin that is lowest in ωB97M-V, which is the main method. ωB97M(2) is a double hybrid. Its second-order term can fail badly for a partly filled d shell, above all in the first row.", "CCSD(T)": "On restricted Hartree–Fock orbitals, in x2c-TZVPPall, plus MP2's change on going to x2c-QZVPPall with added diffuse functions. Hf to Hg instead have cc-pwCVTZ-PP and cc-pwCVQZ-PP, with core potentials. The valence is correlated, with any shells just under it, and the rest is frozen. It isn't extrapolated to a complete basis. Where CCSD(T)'s reference wasn't Hartree–Fock's lowest determinant, both runs of MP2 kept that reference, by maximum overlap. ", "thermal_terms": "An ideal gas at 1 bar, of rigid rotors with PBE0-D3(BJ)'s unscaled harmonic vibrations. The entropy of modes under about 100 cm⁻¹ is damped by Grimme's formula. Only one conformer counts, so entropies and free energies of floppy molecules are rough. All the methods share these terms, and the spin–orbit shift.", "charges_and_bond_orders": "Intrinsic charges and spin populations come from the DFT code's own form of intrinsic atomic orbitals, and bond orders are Wiberg–Mayer indices in similar orbitals.", "spin_orbit_coupling": "Only degenerate radicals' first-order lowering is counted, from their PBE0 orbitals, or for a free atom from the DFT code's built-in PBE atom."}, "check_against_measurements": "On 30 measured transition metals' bond enthalpies (nearly all to F, Cl or methyl, and none of them to Zr or Hf), ωB97M-V is off by a mean of 18 kJ/mol (4.8%), and passes the marks that were set beforehand. Its changes between like molecules are 23% off, and 47 of the 49 clear ones have the right sign. The other methods' mean errors are PBE0-D3(BJ) 3.7%, r²SCAN-D4 6.2%, ωB97M(2) 5.3%, CCSD(T) 3.8% on 25. CCSD(T)'s leaves out 1 case with a free Cu atom or opposed spins, withheld by a rule made after this check showed that such values can be far off.", "check_of_the_search": "Of 139 random reactions that were searched again, with 2.5 times the effort and other random starts, 0 of 263 species and 2 of 32 saddles came out over 4 kJ/mol lower. The largest fall in a barrier was 41 kJ/mol (13%). The reaction enthalpies moved by a mean of 0.1 kJ/mol (0.04%). That leaves out 1 whose repeat hadn't ended.", "doubts": ["Some of these results are doubtful; see the notes after them."], "products_less_reactants": {"enthalpy_at_298_K_kJ_per_mol": {"ωB97M-V": 360.4, "PBE0-D3(BJ)": 375.1, "r²SCAN-D4": 411.4, "ωB97M(2)": 349.2, "CCSD(T)": 385.9}, "agreement": "The 5 values agree on its sign. They span 62 kJ/mol, or 17% of ωB97M-V's.", "its_parts_kJ_per_mol": {"ωB97M-V electronic energy": 373.6, "spin–orbit shift": -10.9, "PBE0-D3(BJ) zero-point energy": -3.7, "heating to 298 K": 1.4}, "PBE0-D3(BJ)_entropy_at_298_K_J_per_mol_K": 123, "ωB97M-V_Gibbs_energy_at_1_bar_kJ_per_mol": {"298 K": 324, "500 K": 297, "700 K": 271}, "D3(BJ)_dispersion's_part_of_PBE0's_value_kJ_per_mol": 3.3}, "the_broken_bond_in_PBE0-D3(BJ)": {"ligand": "Cl", "distances_Å": {"Ni–Cl": 2.054}, "bond_order": 0.73, "relaxed_force_constant_N_per_m": 266, "ligand's_intrinsic_charge_e": -0.55, "ligand's_Bader_charge_e": -0.53, "electronic_energy_to_part_the_unrelaxed_fragments_kJ_per_mol": 388, "their_relaxation_afterwards_kJ_per_mol": {"the rest": 0, "the ligand": 0}}, "ceilings_on_the_rate": {"method": "A rough ceiling, as no path was searched: the equilibrium constant, times the rate at which the two products would rejoin if every collision of hard spheres 5 Å across did so, and at most kT/h. A barrier to rejoining, a change of spin or the need to line up makes the real rate lower, perhaps by powers of ten. It's the forward rate alone, in the high-pressure limit, so a small molecule at a reactor's pressure can be far slower, and a surface far faster. The rates aren't checked against measurements, and an error of 10 kJ/mol changes one 8-fold at 300 °C. The methods share their entropies, whose error can be tenfold too, and isn't in the spread.", "200 °C": {"log10_of_the_rate_per_s": {"ωB97M-V": -23.3, "PBE0-D3(BJ)": -25.0, "r²SCAN-D4": -29.0, "ωB97M(2)": -22.1, "CCSD(T)": -26.2}, "spread_across_methods_in_powers_of_ten": 6.9, "in_ωB97M-V": {"set_by": "the products' parting", "ΔH_kJ_per_mol": 361, "log10_of_the_prefactor_of_exp(−ΔH/RT)_per_s": 16.5}}, "300 °C": {"log10_of_the_rate_per_s": {"ωB97M-V": -16.4, "PBE0-D3(BJ)": -17.7, "r²SCAN-D4": -21.0, "ωB97M(2)": -15.4, "CCSD(T)": -18.7}, "spread_across_methods_in_powers_of_ten": 5.7, "in_ωB97M-V": {"set_by": "the products' parting", "ΔH_kJ_per_mol": 361, "log10_of_the_prefactor_of_exp(−ΔH/RT)_per_s": 16.5}}, "400 °C": {"log10_of_the_rate_per_s": {"ωB97M-V": -11.5, "PBE0-D3(BJ)": -12.6, "r²SCAN-D4": -15.5, "ωB97M(2)": -10.6, "CCSD(T)": -13.5}, "spread_across_methods_in_powers_of_ten": 4.8, "in_ωB97M-V": {"set_by": "the products' parting", "ΔH_kJ_per_mol": 361, "log10_of_the_prefactor_of_exp(−ΔH/RT)_per_s": 16.5}}}, "species": [{"species": "NiCl2", "name": "nickel dichloride", "formula": "Cl2Ni", "spin": "triplet", "⟨S²⟩_in_ωB97M-V": 2.007, "spins_tried": ["singlet", "triplet"], "electronic_energies_of_other_low_spins_over_this_one_kJ_per_mol": {"broken-symmetry singlet (a mixture of spins, with ⟨S²⟩ = 1.00 in ωB97M-V)": {"ωB97M-V": 66.2, "PBE0-D3(BJ)": 56.2, "r²SCAN-D4": 55.9, "ωB97M(2)": 49.9}}, "starts_relaxed": {"by the learned potential": 14, "by DFT, until clearly higher": 7}, "in_PBE0-D3(BJ)": {"bonds_to_the_centre": [{"ligand": "Cl", "count": 2, "distances_Å": {"Ni–Cl": 2.054}, "bond_order": 0.73, "relaxed_force_constant_N_per_m": 266, "ligand's_intrinsic_charge_e": -0.55}], "angles_degrees": {"Cl–Ni–Cl": [180]}, "centre's_charge_e": {"intrinsic": 1.11, "Bader": 1.05}, "centre's_intrinsic_spin_population": 1.67, "dipole_moment_D": 0.0, "highest_filled_level_eV": -9.29, "orbital_gap_eV": 4.77, "zero_point_energy_kJ_per_mol": 6.3, "entropy_at_298_K_J_per_mol_K": 284, "strongest_harmonic_infrared_bands_[cm⁻¹,km/mol]": [[526, 133]], "atoms_Å": "Ni 0.000 0.000 0.000; Cl -1.714 0.454 1.037; Cl 1.713 -0.454 -1.037"}}, {"species": "NiCl", "name": "nickel monochloride", "formula": "ClNi", "spin": "doublet", "⟨S²⟩_in_ωB97M-V": 0.777, "spins_tried": ["doublet", "quartet"], "starts_relaxed": {"by the learned potential": 14, "by DFT, until clearly higher": 2}, "in_PBE0-D3(BJ)": {"bonds_to_the_centre": [{"ligand": "Cl", "count": 1, "distances_Å": {"Ni–Cl": 2.056}, "bond_order": 0.73, "relaxed_force_constant_N_per_m": 236, "ligand's_intrinsic_charge_e": -0.58}], "centre's_charge_e": {"intrinsic": 0.58, "Bader": 0.56}, "centre's_intrinsic_spin_population": 0.99, "dipole_moment_D": 4.74, "highest_filled_level_eV": -6.7, "orbital_gap_eV": 3.69, "zero_point_energy_kJ_per_mol": 2.5, "entropy_at_298_K_J_per_mol_K": 242, "strongest_harmonic_infrared_bands_[cm⁻¹,km/mol]": [[426, 21]], "atoms_Å": "Ni 0.000 0.000 0.000; Cl -1.103 -1.710 -0.293"}}, {"species": "Cl", "name": "chlorine atom", "formula": "Cl", "smiles": "[Cl]", "spin": "doublet", "⟨S²⟩_in_ωB97M-V": 0.752}], "notes_on_the_results": {"doubts": ["ωB97M-V's reaction energy is 26 kJ/mol below CCSD(T)'s 399 (both electronic), so the main value is unsure.", "The DFT code warned of NiCl2 in CCSD(T) (reference not lowest), so that method's value is less sure.", "CCSD(T) is unsure for NiCl, whose T1 diagnostic is 0.046."]}, "run_times": ["search over shapes, conformers and spins, with the learned potential OrbMol-v2, 2 runs (2 to 3 atoms): 10 to 20 s each on 4 vCPUs (AMD EPYC).", "PBE0-D3(BJ) relaxations and vibrations, in the DFT code, 3 runs (1 to 3 atoms): 5 to 970 s each on 4 vCPUs (AMD EPYC, Intel Xeon).", "single points in four functionals, with PBE0's charges and bond orders, in the DFT code, 4 runs (1 to 3 atoms): 7 to 148 s each on 4 vCPUs (AMD EPYC, Intel Xeon).", "CCSD(T) in a triple-zeta basis, and MP2 in a quadruple-zeta one, in the DFT code, 4 runs (1 to 3 atoms): 4 to 153 s each on 4 vCPUs (AMD EPYC, Intel Xeon).", "PBE0-D3(BJ) single points of the two unrelaxed fragments, in the DFT code (2 atoms): 9 s on 4 vCPUs (AMD EPYC)."]}